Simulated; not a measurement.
{"formula": "YScO3", "space_group": "Ibca", "property": "barrier to an ion's migration", "of": {"ion": "O", "charge": -2, "mechanism": "vacancy", "path": "the easiest"}, "method": {"name": "HSE06 in a supercell, on paths from nudged elastic bands in the learned potential PET-MAD", "program": "The DFT code, with UPET 0.3.1 and ASE 3.30 for the paths", "known_error": "In our tests on 21 barriers of charged defects in insulators, nearly all of them vacancies, HSE06 missed the measured one by 0.16 eV on average and was too low in 17, where r²SCAN missed by 0.13 eV."}, "notes": ["The barrier is the least energy, above the lowest form of one isolated vacancy, at which the hops that were found join into an endless path. The energy to make the vacancy, its binding to other defects, and zero-point motion are left out.", "The supercell has 80 atoms and repeats every 10.2 Å, with the crystal's lattice held. The vacancy is made by removing O²⁻, against a uniform background charge, so no polaron goes with it. The lattice is r²SCAN's, and HSE06's own could give another barrier. The potential has no notion of charge, so its own energies may be those of another charge.", "The potential's own figures come from structures that the learned potential PET-MAD relaxed and DFT didn't. The potential was trained on r²SCAN, and has no notion of charge.", "HSE06 samples the supercell's whole zone with one special k-point.", "An element's sites are numbered in the order in which the structure lists them.", "The search follows a limited number of forms and hops, and can miss a lower path.", "Fixed settings of the search for hops, unless a run says otherwise: BFGS relaxes the defect's forms to 0.015 eV/Å or for 150 steps, whichever comes first. Each hop is first relaxed halfway along, in up to 5 of the roomiest ways past the atoms in between. Only hops that may bear on a barrier, and a few more, get a band, by one of those ways. Another way gets one only if its middle lies below that band's top, so a lower way can be missed. A band starts with 5 to 9 images between its ends, and has springs of 1 eV/Å² and the improved tangent. FIRE moves it to 0.3 eV/Å or for 25 steps, and then, with its top image climbing and looser limits for the others, to 0.04 eV/Å or for 80 steps. A band that passes a resting place is split there. A top image that hasn't settled is then moved on its own, by BFGS. A hop is given up if its ends relax to other places, if over 0.12 eV/Å is left on its top image, or if an atom jumps over 2.2 Å between images. In a larger cell BFGS relaxes each form and saddle to 0.01 eV/Å or for 110 steps, with a saddle kept from moving along its band. Any band still running 120 minutes into the search is stopped, and so is any relaxation at 180 minutes.", "Fixed settings of DFT's correction of a hop: it takes up to 10 quasi-Newton steps, which start from the potential's force constants and move no atom over 0.2 Å. They end once the next is predicted to change the energy by under 0.02 eV, or 0.06 after the last that is allowed, and that change is added. A saddle whose first forces reach 0.15 eV/Å (rms) is also tested by a step off it, if any step is left. HSE06 takes its own such steps after the semilocal functional's, from that one's geometry and force constants wherever it has settled the cell.", "The remaining notes are on the crystal's structure and ground state.", "The gap in r²SCAN is typically 20 to 30% too narrow, by our tests."], "caution": "Some of these results are doubtful; see the notes after them.", "structure": {"cell": {"a": 10.187, "b": 10.213, "c": 10.293}, "sites": [["Y", "8d", 0.25, 0.0322, 0], ["Y", "8e", 0, 0.25, 0.0361], ["Sc", "8b", 0.25, 0.25, 0.25], ["Sc", "8c", 0.4626, 0, 0.25], ["O", "16f", 0.1098, 0.1505, 0.8744], ["O", "16f", 0.1163, 0.1082, 0.1616], ["O", "16f", 0.1577, 0.1224, 0.6182]], "relaxed_in": "r²SCAN", "starting_structure": "an ordered model of a disordered alloy, made by putting other elements into a structure from the Materials Project or the Crystallography Open Database and relaxing it with the learned potential PET-OMat"}, "values": {"barrier_eV": 0.87, "path_crosses_the_crystal": "along a", "hops_calculated_in_DFT": [{"between": "O2 and O3", "length_Å": 2.83, "saddle_above_the_lowest_form_eV": 0.6}, {"between": "O1 and O3", "length_Å": 2.83, "saddle_above_the_lowest_form_eV": 0.78}, {"between": "O2 and O3", "length_Å": 2.82, "saddle_above_the_lowest_form_eV": 0.87}, {"between": "O2 and O1", "length_Å": 2.99, "saddle_above_the_lowest_form_eV": 0.98}, {"between": "O2 and O2", "length_Å": 2.86, "direction": "in the bc plane", "saddle_above_the_lowest_form_eV": 1.01}, {"between": "O1 and O3", "length_Å": 3.32, "direction": "along ⟨110⟩", "saddle_above_the_lowest_form_eV": 1.07}, {"between": "O1 and O3", "length_Å": 2.7, "saddle_above_the_lowest_form_eV": 1.09}, {"between": "O2 and O1", "length_Å": 2.85, "saddle_above_the_lowest_form_eV": 1.1}], "energy_above_the_lowest_form_eV": {"O2": 0.0, "O1": 0.2, "O3": 0.29}, "neighbours_of_the_moving_ion": {"at_the_limiting_saddle": "1 Sc at 1.95 Å and 1 Y at 2.10 Å", "nearest_other_atom_there": "Y at 2.45 Å", "nearest_Sc_there_had_they_not_moved": "1.71 Å", "nearest_Sc_when_it_is_on_its_lattice_site": "2 at 2.10 to 2.21 Å"}, "by_the_learned_potential_alone": {"barrier_without_size_correction_eV": 0.96, "energies_along_the_limiting_hop_without_size_correction_eV": [0.0, 0.2, 0.73, 0.96, 0.78, 0.48, 0.24], "limiting_hop_bows_by_Å": 0.4}}, "ground_state": {"method": "r²SCAN", "program": "dft", "energy_above_hull_meV_per_atom": 38, "magnetic_order": "none"}, "notes_on_the_results": {"notes": ["As the potential relaxes it in this supercell, without DFT, the vacancy is lowest at O2. It is 0.17 eV higher at O1 and 0.23 eV higher at O3.", "The path also needs 1 other kind of hop, with a lower saddle, which this calculation left to the potential.", "The barrier isn't corrected for the strain between the defect and its periodic copies, which is often worth 0.1 eV. The potential's correction, from a cell of 320 atoms (17.7 Å), wasn't applied, since its energies shift there against each other by up to 0.18 eV, which is more than strain would explain, so the cell's size may matter more than usual. By a sum over point charges, the charge's interaction with its copies makes the barrier too high by about 0.5 eV divided by the static permittivity, which wasn't calculated.", "For comparison, r²SCAN by the DFT code puts the limiting saddle 0.87 eV above the same form of the vacancy, in the same supercell, where HSE06 has 0.87. r²SCAN's forces were already small for the saddle, which it left as the potential had relaxed it.", "On the vacancy as r²SCAN had relaxed it, HSE06 found forces of 0.06 eV/Å (rms), for which the change from relaxing, under 0.02 eV, was only estimated. On the saddle as the potential had relaxed it, HSE06 found forces of 0.11 eV/Å (rms), and took 1 step, which moved atoms by up to 0.05 Å.", "Of 26 candidate hops, the potential has a finished band for 10. With no correction for the cell's size, it has the limiting hop's top at 0.96 eV. The lowest hop that this calculation left to the potential is one from O3 to O3, of 3.08 Å in the ac plane, with its top at 0.51 eV. Those with no finished band include one from O2 to O1, of 3.52 Å, whose roughly relaxed middle lies at 1.31 eV.", "HSE06's barrier was sought only for the easiest path. In the semilocal functional, the easiest path takes 0.87 eV, and joining hops into one network in all three directions takes 0.97 eV, by a calculation that rests partly on structures which only the potential relaxed.", "In the supercell the potential has 0.96 eV for the saddle that limits its own easiest path, and on the same structures, with no atom moved, a second potential, PET-OMat, has 0.91 eV.", "The remaining notes are on the crystal's structure and ground state.", "Another structure of this formula, one from the Materials Project in space group Pnma, lies 23 meV per atom below the crystal."]}, "run_times": {"this_property": ["HSE06 single point, 17 runs: from 20 s (40 atoms, 4 k-points) to 62 s (79 atoms, 1 k-point, charged cell) on 16 vCPUs (AMD EPYC), summing to 14 min.", "r²SCAN single point, 19 runs: from 13 s (40 atoms, 4 k-points) to 29 s (79 atoms, 1 k-point, charged cell) on 4 vCPUs (AMD EPYC), summing to 7.8 min.", "The learned potential PET-MAD, relaxations and nudged elastic bands for a vacancy's hops, then single points of the smaller cell in PET-OMat (79 atoms, at least 10 paths, minima and saddles relaxed again with 319 atoms): 46 min on 16 vCPUs (AMD EPYC).", "The learned potential PET-MAD, finite-difference Hessian to precondition DFT's steps, 11 runs (79 atoms): 57 to 70 s each on 4 vCPUs (Intel Xeon), summing to 11 min.", "Together these used 18 vCPU-hours."]}}